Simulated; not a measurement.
{"formula": "BaMgF4", "space_group": "Cmc2_1", "property": "relaxed structure and ground state", "method": {"name": "AM05", "program": "VASP 6.6.1", "in_general": "The crystal is relaxed with density functional theory in VASP, a plane-wave PAW code, using AM05, a GGA functional, with spin. DFT starts from a learned potential's guess (PET-MAD or PET-OMat) where that lies near the starting structure, and from the starting structure too where the guess goes far. A few collinear magnetic orders are tried wherever a moment survives, and the relaxation keeps the starting symmetry unless such an order lowers it. All this is at 0 K, for perfectly ordered crystals, without zero-point energy, spin–orbit coupling, a Hubbard U or long-range dispersion forces. VASP gives the energies, forces and stresses, and our own optimiser moves the atoms and the cell, with the stress corrected for the finite cutoff."}, "values": {"volume_Å3_per_atom": 14.81, "density_g_per_cm3": 4.44, "band_gap_eV": 7.03, "least_direct_gap_eV": 7.12, "magnetic_order": "none"}, "structure": {"cell": {"a": 4.105, "b": 14.757, "c": 5.866}, "sites": [["Ba", "4a", 0, 0.1516, 0], ["Mg", "4a", 0, 0.4164, 0.0447], ["F", "4a", 0, 0.0794, 0.5614], ["F", "4a", 0, 0.3035, 0.2333], ["F", "4a", 0, 0.3387, 0.7737], ["F", "4a", 0, 0.4713, 0.3643]], "relaxed_in": "AM05", "starting_structure": "a measured one from the Crystallography Open Database", "before_relaxation": {"space_group": "Cmc2_1", "cell": {"a": 4.127, "b": 14.515, "c": 5.82}, "sites": [["Ba", "4a", 0, 0.1483, 0], ["Mg", "4a", 0, 0.4145, 0.0342], ["F", "4a", 0, 0.0789, 0.5434], ["F", "4a", 0, 0.3045, 0.2297], ["F", "4a", 0, 0.3347, 0.7692], ["F", "4a", 0, 0.4755, 0.345]]}}, "measured": ["Measured at 250 K: a = 4.127 Å, b = 14.515 Å and c = 5.820 Å (Posse et al., Acta Crystallographica B, 2009; COD 2104451). The relaxed volume is 1.9% larger. In the measured cell, the relaxed fractional coordinates put every atom within 0.09 Å of its measured place."], "notes_on_the_results": {"notes": ["Relaxed BaMgF₄: space group Cmc2_1, 12 atoms in the primitive cell, 14.81 Å³ per atom, 4.44 g/cm³", "Neighbours: Ba has 11 F at 2.61 to 3.46 Å [2 more F at 3.98 Å]. Mg has 6 F at 1.96 to 2.06 Å [MgF₆ octahedron, angles 80 to 99°]. F1 has 2 Mg at 2.06 Å (174° apart) and 3 Ba (1 at 2.78, 1 at 3.43 and 1 at 3.46 Å). F2 has 1 Mg at 2.00 Å and 3 Ba (1 at 2.63 and 2 at 2.66 Å). F3 has 1 Mg at 1.96 Å and 3 Ba (2 at 2.61 and 1 at 3.06 Å). F4 has 2 Mg at 1.97 and 2.04 Å (146° apart) and 2 Ba at 2.85 Å. The shortest Ba–Mg distance is 3.51 Å and Mg–Mg 3.83 Å.", "Elemental F couldn't be calculated in AM05, so there is no formation energy.", "Magnetism: no moments survive from a start with parallel spins.", "Band gap (AM05): 7.03 eV, indirect, from a point near k = (0.44, 0, 0) to Γ. The least direct gap is 7.12 eV, at Γ. Here k is in the reciprocal axes of the conventional cell."]}, "run_times": {"this_calculation": ["VASP, AM05 single point, 2 runs (12 atoms): 32 s (36 k-points, spin-polarised, light settings) and 50 s (135 k-points) on 16 vCPUs.", "The learned potential PET-OMat, finite-difference Hessian to precondition DFT's relaxation (12 atoms): 11 s on 4 vCPUs (AMD EPYC).", "VASP, AM05 relaxation (12 atoms, 36 k-points, 4 steps): 88 s on 16 vCPUs (Intel Xeon).", "VASP, AM05 single point with band energies (12 atoms, 48 k-points, bands at 98 k-points): 85 s on 16 vCPUs (Intel Xeon).", "Together these used 69 vCPU-minutes."]}}